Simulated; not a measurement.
{"formula": "BaSn2S5", "space_group": "Pccn", "property": "relaxed structure and ground state", "method": {"name": "vdW-DF-cx", "program": "VASP 6.6.1", "in_general": "The crystal is relaxed with density functional theory in VASP, a plane-wave PAW code, using vdW-DF-cx, a nonlocal van der Waals functional, with spin. DFT starts from a learned potential's guess (PET-MAD or PET-OMat) where that lies near the starting structure, and from the starting structure too where the guess goes far. A few collinear magnetic orders are tried wherever a moment survives, and the relaxation keeps the starting symmetry unless such an order lowers it. All this is at 0 K, for perfectly ordered crystals, without zero-point energy, spin–orbit coupling or a Hubbard U. VASP gives the energies, forces and stresses, and our own optimiser moves the atoms and the cell, with the stress corrected for the finite cutoff."}, "values": {"volume_Å3_per_atom": 24.83, "density_g_per_cm3": 4.47, "formation_energy_eV_per_atom": -0.927, "band_gap_eV": 1.48, "least_direct_gap_eV": 1.56, "magnetic_order": "none"}, "structure": {"cell": {"a": 6.673, "b": 10.643, "c": 11.189}, "sites": [["Ba", "4c", 0.25, 0.25, 0.1965], ["Sn", "8e", 0.246, 0.56, 0.4705], ["S", "4d", 0.25, 0.75, 0.3377], ["S", "8e", 0.0507, 0.5296, 0.6539], ["S", "8e", 0.0717, 0.1387, 0.4376]], "relaxed_in": "vdW-DF-cx", "starting_structure": "a measured one from the Crystallography Open Database", "before_relaxation": {"space_group": "Pccn", "cell": {"a": 6.674, "b": 10.607, "c": 11.394}, "sites": [["Ba", "4c", 0.25, 0.25, 0.198], ["Sn", "8e", 0.2465, 0.5596, 0.4728], ["S", "4d", 0.25, 0.75, 0.3455], ["S", "8e", 0.0501, 0.5292, 0.6492], ["S", "8e", 0.0702, 0.1349, 0.4349]]}}, "measured": ["Measured at an unlisted temperature: a = 6.674 Å, b = 10.607 Å and c = 11.394 Å (Luo et al., Inorganic Chemistry, 2012; COD 4331672). The relaxed volume is 1.5% smaller. In the measured cell, the relaxed fractional coordinates put every atom within 0.09 Å of its measured place."], "notes_on_the_results": {"notes": ["Relaxed BaSn₂S₅: space group Pccn, 32 atoms in the primitive cell, 24.83 Å³ per atom, 4.47 g/cm³", "Neighbours: Ba has 10 S at 3.18 to 3.51 Å. Sn has 5 S at 2.45 to 2.60 Å [SnS₅ trigonal bipyramid]. S1 has 2 Sn at 2.51 Å (107° apart) and 2 Ba at 3.36 Å. S2 has 2 Sn at 2.45 and 2.60 Å (90° apart) and 2 Ba at 3.29 and 3.51 Å. S3 has 2 Sn at 2.47 and 2.55 Å (94° apart) and 2 Ba at 3.18 and 3.35 Å. The shortest Sn–Sn distance is 3.58 Å.", "Formation energy: −0.927 eV per atom, from bcc Ba (space group Im-3m), white Sn (space group I4_1/amd; vdW-DF-cx puts this form 56 meV per atom lower than grey Sn) and orthorhombic S₈ (space group Fddd).", "Magnetism: no moments survive from a start with parallel spins.", "Band gap (vdW-DF-cx): 1.48 eV, indirect, from a point near k = (0, 0, 0.39) to Γ. At their nearest, the two edges' k-points lie 0.22 Å⁻¹ apart. The least direct gap is 1.56 eV, at Γ. Here k is in the reciprocal axes of the conventional cell."]}, "run_times": {"this_calculation": ["The learned potential PET-MAD, first guess at the structure, which DFT may not use (32 atoms): 12 s on 4 vCPUs (AMD EPYC).", "VASP, vdW-DF-cx single point, 2 runs (32 atoms): 3.6 min (8 k-points, spin-polarised, light settings) and 4.5 min (24 k-points) on 32 vCPUs (AMD EPYC).", "The learned potential PET-OMat, finite-difference Hessian to precondition DFT's relaxation (32 atoms): 20 s on 4 vCPUs (AMD EPYC).", "VASP, vdW-DF-cx relaxation (32 atoms, 8 k-points, 5 steps): 7.6 min on 32 vCPUs (AMD EPYC).", "VASP, vdW-DF-cx single point with band energies (32 atoms, 12 k-points, bands at 69 k-points): 15 min on 32 vCPUs (AMD EPYC).", "Together these used 16 vCPU-hours."]}}